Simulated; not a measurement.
{"material": "amorphous Zr₀.₈Hf₀.₂O₂ on Si", "family": "amorphous insulators on silicon, germanium and other cubic channels", "design": {"channel": "Si", "host": "Zr", "guest": "Hf", "share": 0.2, "nitrogen": 0}, "what": "one periodic stack of amorphous Zr₀.₈Hf₀.₂O₂ and Si(001), with two interfaces", "formula": "Hf7Zr28O86Si88", "method": "A stack is periodic, with two abrupt interfaces on Si(001), and has no native oxide, interlayer, hydrogen or fixed charge. The insulator has just enough extra anions to take the electrons of the faces' cut bonds. The insulator was melted and quenched between the faces by the learned potential PET-MAD, with every mass set to 25 u, under restraints that keep the channel whole, its back bonds free of anions, the anions apart and the film unpolarised. Then r²SCAN relaxed it for up to about eight steps at one k-point, with the channel's inner planes held, and lined up the two sides by the potentials at their atoms. The insulator's edges are medians over 6 cells of the glass alone, which PET-MAD quenched and r²SCAN relaxed. They are from PBE0 with 1/ε∞ of exact exchange, in one snapshot of PET-MAD's zero-point and 300 K vibrations. The channel's edges are HSE06's at r²SCAN's lattice, with the valence edge raised as spin–orbit coupling raises r²SCAN's. The code is our DFT code, but for the channel's lattice and spin–orbit shift and the glass's ε∞, which are VASP's.", "check_against_measurements": {"summary": "This method failed its check, against internal photoemission from one group on 12 channels and photoemission from seven groups on silicon. Between channels, a change in the insulator's conduction edge over the channel's valence edge was 0.68 eV off (root mean square), where 0.5 was allowed and predicting no change gives 0.70. A change of insulator was 0.69 eV off for electrons, against 0.64, and 0.87 for holes, against 0.92. Without silica, both were about twice as far off as predicting no change. Against internal photoemission, the conduction edges of insulators other than silica lay 0.5 eV too low on silicon, on average, and 0.5 eV too high on germanium. Barriers for holes were 0.7 eV too high on average, and Al₂O₃'s and HfO₂'s on silicon 0.9 to 2.3 eV too high. Nine of the alloy channels weren't compared, SiGe among them. The channel's gap, which the barrier for electrons subtracts, is unchecked, as are the density, the permittivity and the bonds.", "properties": {}}, "caveats": ["The potential feels no long-range field, and it sets where the ions near the interface end up, and so the interface's dipole. Melting eight pairs again in r²SCAN moved their mean barriers by up to 0.7 eV, and the standard errors leave that out.", "A stack has a gap if r²SCAN gives it over 0.3 eV at its one k-point. The others are averaged in, and the mean is unsound if they are the majority.", "By our own rule, a cell is partly crystallised if its cations' strongest Bragg peak is over half a perfect crystal's. Glassy ones have 0.15 to 0.4 of it, and some lie between.", "The hybrid's gaps of these glasses can miss those of real films by about 2 eV either way. Silica's is 9.9 eV against a measured 8.9 (Afanas'ev and Stesmans, 2000)."], "why_null": "On silicon, melts by this potential put the conduction edges of Al₂O₃, AlN and ZrO₂ 0.9 to 1.7 eV below those from internal photoemission, so such melts' barriers are left null where the cations are mostly Al or mostly Zr.", "against_photoemission": "This very pair wasn't compared. In the check's ZrO₂ on Si, the insulator's conduction edge over the channel's valence edge is 0.57 eV below the median of 3 series of measurements (whose values span 1.0 eV), and the barrier for holes is 0.30 eV above the median of 3 series of measurements (whose values span 0.6 eV). This design may miss by another amount.", "this_stack": {"electron_barrier_ev": null, "hole_barrier_ev": null, "r2scan_gap_at_one_k_point_ev": 1.247}, "mean_of_all_stacks": {"electron_barrier_ev": null, "hole_barrier_ev": null, "percent_with_a_gap": 100.0}, "partly_crystallised": false, "strongest_bragg_peak_of_the_cations": 0.224, "mean_atom_of_the_channel_faces": {"bonds_to_insulator_anions": 2.0, "bonds_to_insulator_cations": 0.0, "bonds_along_the_face": 0.0, "share_with_under_four_bonds": 0.0}, "largest_force_left_ev_angstrom": 0.085, "quench_ps": 14.1, "structure_from_learned_potential": {"lattice_angstrom": [[10.88, 0.0, 0.0], [0.0, 10.88, 0.0], [0.0, 0.0, 29.249]], "sites_fractional": [["Si", 0.0163, 0.0175, 0.47], ["Si", 0.2243, 0.2243, 0.4579], ["Si", 0.0236, 0.4944, 0.4687], ["Si", 0.2171, 0.7149, 0.4675], ["Si", 0.5141, 0.0099, 0.466], ["Si", 0.7219, 0.2165, 0.4648], ["Si", 0.5101, 0.5248, 0.4678], ["Si", 0.7254, 0.727, 0.4683], ["Si", 0.1207, 0.369, 0.4139], ["Si", 0.3727, 0.1135, 0.418], ["Si", 0.119, 0.8697, 0.4226], ["Si", 0.3665, 0.6213, 0.4196], ["Si", 0.6201, 0.3743, 0.4228], ["Si", 0.8718, 0.1167, 0.4198], ["Si", 0.6245, 0.8694, 0.4196], ["Si", 0.8705, 0.6101, 0.425], ["Si", 0.9913, 0.2443, 0.3712], ["Si", 0.2447, 0.991, 0.3727], ["Si", 0.9918, 0.7448, 0.3755], ["Si", 0.2492, 0.4968, 0.3709], ["Si", 0.4959, 0.2502, 0.3737], ["Si", 0.7485, 0.9943, 0.3723], ["Si", 0.4952, 0.7477, 0.3732], ["Si", 0.7477, 0.4946, 0.3741], ["Si", 0.125, 0.125, 0.3255], ["Si", 0.375, 0.375, 0.3255], ["Si", 0.125, 0.625, 0.3255], ["Si", 0.375, 0.875, 0.3255], ["Si", 0.625, 0.125, 0.3255], ["Si", 0.875, 0.375, 0.3255], ["Si", 0.625, 0.625, 0.3255], ["Si", 0.875, 0.875, 0.3255], ["Si", 0.0, 0.0, 0.279], ["Si", 0.25, 0.25, 0.279], ["Si", 0.0, 0.5, 0.279], ["Si", 0.25, 0.75, 0.279], ["Si", 0.5, 0.0, 0.279], ["Si", 0.75, 0.25, 0.279], ["Si", 0.5, 0.5, 0.279], ["Si", 0.75, 0.75, 0.279], ["Si", 0.125, 0.375, 0.2325], ["Si", 0.375, 0.125, 0.2325], ["Si", 0.125, 0.875, 0.2325], ["Si", 0.375, 0.625, 0.2325], ["Si", 0.625, 0.375, 0.2325], ["Si", 0.875, 0.125, 0.2325], ["Si", 0.625, 0.875, 0.2325], ["Si", 0.875, 0.625, 0.2325], ["Si", 0.0, 0.25, 0.186], ["Si", 0.25, 0.0, 0.186], ["Si", 0.0, 0.75, 0.186], ["Si", 0.25, 0.5, 0.186], ["Si", 0.5, 0.25, 0.186], ["Si", 0.75, 0.0, 0.186], ["Si", 0.5, 0.75, 0.186], ["Si", 0.75, 0.5, 0.186], ["Si", 0.125, 0.125, 0.1395], ["Si", 0.375, 0.375, 0.1395], ["Si", 0.125, 0.625, 0.1395], ["Si", 0.375, 0.875, 0.1395], ["Si", 0.625, 0.125, 0.1395], ["Si", 0.875, 0.375, 0.1395], ["Si", 0.625, 0.625, 0.1395], ["Si", 0.875, 0.875, 0.1395], ["Si", 0.0043, 0.9989, 0.0905], ["Si", 0.2513, 0.2503, 0.0908], ["Si", 0.0061, 0.4954, 0.0919], ["Si", 0.2491, 0.7538, 0.091], ["Si", 0.5003, 0.002, 0.0956], ["Si", 0.7472, 0.2563, 0.0936], ["Si", 0.5019, 0.5006, 0.0909], ["Si", 0.7534, 0.7497, 0.0934], ["Si", 0.1367, 0.3782, 0.0408], ["Si", 0.3821, 0.1233, 0.0471], ["Si", 0.1288, 0.8785, 0.0395], ["Si", 0.3825, 0.6329, 0.0449], ["Si", 0.6333, 0.3833, 0.0428], ["Si", 0.8773, 0.1349, 0.0493], ["Si", 0.6334, 0.8867, 0.051], ["Si", 0.8841, 0.6289, 0.048], ["Si", 0.9792, 0.2711, 0.9998], ["Si", 0.2913, 0.9786, 0.9966], ["Si", 0.0152, 0.7298, 0.9957], ["Si", 0.2406, 0.5375, 0.9953], ["Si", 0.5241, 0.2316, 0.002], ["Si", 0.736, 0.0314, 0.0038], ["Si", 0.5028, 0.7789, 0.0037], ["Si", 0.7853, 0.4946, 0.9976], ["Zr", 0.1321, 0.2713, 0.5506], ["Zr", 0.3742, 0.671, 0.6547], ["Zr", 0.3858, 0.5838, 0.8027], ["O", 0.2692, 0.0319, 0.9456], ["O", 0.8449, 0.338, 0.8929], ["Zr", 0.3387, 0.0719, 0.6421], ["O", 0.5362, 0.2773, 0.7875], ["O", 0.9885, 0.215, 0.9475], ["Zr", 0.7787, 0.1102, 0.7366], ["O", 0.0263, 0.5657, 0.8878], ["O", 0.4524, 0.4897, 0.6178], ["O", 0.3106, 0.8529, 0.6726], ["O", 0.6982, 0.8971, 0.8802], ["O", 0.4489, 0.693, 0.848], ["O", 0.2542, 0.2077, 0.5974], ["O", 0.3827, 0.193, 0.8638], ["O", 0.2406, 0.96, 0.5957], ["O", 0.5991, 0.6471, 0.4847], ["O", 0.4198, 0.0506, 0.7093], ["O", 0.7865, 0.7776, 0.5148], ["O", 0.3923, 0.8693, 0.9857], ["O", 0.9684, 0.6003, 0.7677], ["O", 0.8246, 0.2885, 0.7611], ["O", 0.3251, 0.6661, 0.7277], ["O", 0.1247, 0.63, 0.9821], ["O", 0.9694, 0.2281, 0.5817], ["O", 0.2937, 0.2191, 0.7686], ["O", 0.0735, 0.776, 0.7092], ["O", 0.2187, 0.9285, 0.7821], ["O", 0.1185, 0.607, 0.4838], ["O", 0.7693, 0.466, 0.8116], ["Zr", 0.8611, 0.1218, 0.6257], ["Zr", 0.1211, 0.874, 0.6445], ["O", 0.9985, 0.4068, 0.5142], ["O", 0.2354, 0.5259, 0.6644], ["O", 0.4893, 0.4104, 0.7082], ["Zr", 0.8782, 0.8614, 0.5668], ["Zr", 0.3684, 0.8608, 0.561], ["O", 0.7208, 0.5178, 0.7064], ["Zr", 0.7158, 0.4815, 0.8802], ["O", 0.1698, 0.0453, 0.6799], ["Zr", 0.0909, 0.5793, 0.6135], ["O", 0.2048, 0.8306, 0.8789], ["O", 0.9134, 0.9746, 0.7558], ["O", 0.9226, 0.0609, 0.8575], ["Hf", 0.6329, 0.6914, 0.7333], ["O", 0.1148, 0.1332, 0.4852], ["Hf", 0.6574, 0.3978, 0.7582], ["O", 0.6592, 0.0584, 0.7833], ["O", 0.7956, 0.7479, 0.6985], ["O", 0.4679, 0.9615, 0.8477], ["Hf", 0.3134, 0.3688, 0.6299], ["O", 0.2297, 0.7169, 0.6124], ["O", 0.4549, 0.278, 0.9568], ["Hf", 0.8368, 0.3741, 0.5586], ["Hf", 0.942, 0.4165, 0.7836], ["Zr", 0.5522, 0.132, 0.8347], ["O", 0.7347, 0.7677, 0.7837], ["Zr", 0.7525, 0.7761, 0.9267], ["O", 0.4621, 0.4887, 0.519], ["Zr", 0.349, 0.8859, 0.7394], ["O", 0.4822, 0.9695, 0.614], ["O", 0.6497, 0.2479, 0.7076], ["O", 0.2741, 0.7692, 0.5142], ["O", 0.7466, 0.2794, 0.6135], ["O", 0.1963, 0.6266, 0.7986], ["Hf", 0.6409, 0.8963, 0.6361], ["Zr", 0.0466, 0.0008, 0.8099], ["Zr", 0.3008, 0.9887, 0.881], ["O", 0.4755, 0.7267, 0.5885], ["O", 0.7865, 0.2536, 0.5116], ["Zr", 0.6063, 0.3635, 0.6522], ["O", 0.5479, 0.7532, 0.6758], ["O", 0.7038, 0.6687, 0.8719], ["O", 0.8998, 0.3976, 0.9855], ["O", 0.7176, 0.492, 0.5347], ["O", 0.969, 0.9585, 0.5174], ["Zr", 0.8206, 0.6119, 0.6477], ["O", 0.9307, 0.7656, 0.9519], ["O", 0.7988, 0.9899, 0.9552], ["O", 0.7531, 0.5523, 0.9475], ["O", 0.6147, 0.1165, 0.4776], ["O", 0.7526, 0.9889, 0.5885], ["O", 0.9192, 0.5165, 0.5955], ["O", 0.3284, 0.4286, 0.8335], ["O", 0.2686, 0.2704, 0.6855], ["Zr", 0.2159, 0.2613, 0.828], ["O", 0.503, 0.8091, 0.7673], ["Zr", 0.1089, 0.2032, 0.715], ["O", 0.169, 0.0888, 0.8534], ["Zr", 0.4365, 0.2364, 0.7265], ["O", 0.9904, 0.815, 0.8189], ["O", 0.6338, 0.1344, 0.9873], ["Zr", 0.5971, 0.806, 0.8345], ["O", 0.1779, 0.4286, 0.5847], ["O", 0.5487, 0.4311, 0.8829], ["O", 0.9371, 0.1742, 0.6869], ["O", 0.4633, 0.2401, 0.6416], ["O", 0.9998, 0.5695, 0.6735], ["Hf", 0.0232, 0.3882, 0.9032], ["Zr", 0.1041, 0.7007, 0.8511], ["O", 0.0639, 0.1682, 0.7788], ["Zr", 0.1339, 0.5925, 0.7263], ["O", 0.6769, 0.5171, 0.6207], ["Zr", 0.3817, 0.3708, 0.9055], ["O", 0.7447, 0.7549, 0.6085], ["O", 0.3096, 0.4987, 0.9486], ["O", 0.2645, 0.299, 0.5032], ["O", 0.5584, 0.5591, 0.7746], ["O", 0.1938, 0.3208, 0.8995], ["O", 0.4567, 0.9554, 0.5129], ["O", 0.0843, 0.3991, 0.7373], ["O", 0.7308, 0.0195, 0.6763], ["O", 0.6685, 0.1691, 0.8815], ["Zr", 0.5754, 0.5733, 0.5634], ["O", 0.9978, 0.7482, 0.6057], ["Zr", 0.9098, 0.7844, 0.7531], ["Zr", 0.8338, 0.134, 0.906], ["O", 0.5983, 0.7531, 0.9621], ["O", 0.0435, 0.3578, 0.8351], ["O", 0.9789, 0.9767, 0.6187]]}, "structure_after_r2scan": {"lattice_angstrom": [[10.88, 0.0, 0.0], [0.0, 10.88, 0.0], [0.0, 0.0, 29.249]], "sites_fractional": [["Si", 0.0148, 0.0184, 0.4688], ["Si", 0.2238, 0.2244, 0.4574], ["Si", 0.0239, 0.4961, 0.4677], ["Si", 0.2164, 0.717, 0.4665], ["Si", 0.515, 0.0114, 0.4651], ["Si", 0.7213, 0.2176, 0.4645], ["Si", 0.51, 0.526, 0.4668], ["Si", 0.7254, 0.7275, 0.4676], ["Si", 0.1209, 0.3695, 0.4137], ["Si", 0.3726, 0.1141, 0.4181], ["Si", 0.1184, 0.8711, 0.4222], ["Si", 0.366, 0.6226, 0.4194], ["Si", 0.62, 0.3752, 0.423], ["Si", 0.8706, 0.1186, 0.4198], ["Si", 0.6252, 0.8707, 0.4195], ["Si", 0.8698, 0.6104, 0.4249], ["Si", 0.9915, 0.2444, 0.371], ["Si", 0.245, 0.9917, 0.3724], ["Si", 0.9918, 0.7446, 0.3752], ["Si", 0.2494, 0.4972, 0.3707], ["Si", 0.4962, 0.2504, 0.3735], ["Si", 0.7488, 0.9952, 0.3719], ["Si", 0.496, 0.7483, 0.3729], ["Si", 0.7474, 0.4947, 0.3737], ["Si", 0.125, 0.125, 0.3255], ["Si", 0.375, 0.375, 0.3255], ["Si", 0.125, 0.625, 0.3255], ["Si", 0.375, 0.875, 0.3255], ["Si", 0.625, 0.125, 0.3255], ["Si", 0.875, 0.375, 0.3255], ["Si", 0.625, 0.625, 0.3255], ["Si", 0.875, 0.875, 0.3255], ["Si", 0.0, 0.0, 0.279], ["Si", 0.25, 0.25, 0.279], ["Si", 0.0, 0.5, 0.279], ["Si", 0.25, 0.75, 0.279], ["Si", 0.5, 0.0, 0.279], ["Si", 0.75, 0.25, 0.279], ["Si", 0.5, 0.5, 0.279], ["Si", 0.75, 0.75, 0.279], ["Si", 0.125, 0.375, 0.2325], ["Si", 0.375, 0.125, 0.2325], ["Si", 0.125, 0.875, 0.2325], ["Si", 0.375, 0.625, 0.2325], ["Si", 0.625, 0.375, 0.2325], ["Si", 0.875, 0.125, 0.2325], ["Si", 0.625, 0.875, 0.2325], ["Si", 0.875, 0.625, 0.2325], ["Si", 0.0, 0.25, 0.186], ["Si", 0.25, 0.0, 0.186], ["Si", 0.0, 0.75, 0.186], ["Si", 0.25, 0.5, 0.186], ["Si", 0.5, 0.25, 0.186], ["Si", 0.75, 0.0, 0.186], ["Si", 0.5, 0.75, 0.186], ["Si", 0.75, 0.5, 0.186], ["Si", 0.125, 0.125, 0.1395], ["Si", 0.375, 0.375, 0.1395], ["Si", 0.125, 0.625, 0.1395], ["Si", 0.375, 0.875, 0.1395], ["Si", 0.625, 0.125, 0.1395], ["Si", 0.875, 0.375, 0.1395], ["Si", 0.625, 0.625, 0.1395], ["Si", 0.875, 0.875, 0.1395], ["Si", 0.004, 0.9989, 0.0907], ["Si", 0.251, 0.2506, 0.091], ["Si", 0.005, 0.4957, 0.0919], ["Si", 0.2491, 0.7537, 0.0909], ["Si", 0.5004, 0.002, 0.0956], ["Si", 0.7472, 0.2559, 0.0935], ["Si", 0.5011, 0.5012, 0.091], ["Si", 0.7527, 0.7504, 0.0936], ["Si", 0.1357, 0.3784, 0.0407], ["Si", 0.381, 0.1237, 0.0473], ["Si", 0.1276, 0.8784, 0.0393], ["Si", 0.3819, 0.6329, 0.0444], ["Si", 0.6319, 0.3831, 0.0428], ["Si", 0.8769, 0.1338, 0.0489], ["Si", 0.6332, 0.8862, 0.0506], ["Si", 0.882, 0.6292, 0.048], ["Si", 0.9779, 0.2724, 0.0002], ["Si", 0.29, 0.9793, 0.9975], ["Si", 0.014, 0.7289, 0.9961], ["Si", 0.2386, 0.5371, 0.9956], ["Si", 0.5234, 0.2311, 0.0026], ["Si", 0.7343, 0.0321, 0.0035], ["Si", 0.5006, 0.7807, 0.0035], ["Si", 0.7838, 0.4941, 0.9982], ["Zr", 0.1316, 0.2741, 0.5497], ["Zr", 0.3731, 0.6734, 0.6539], ["Zr", 0.3842, 0.5819, 0.8016], ["O", 0.2653, 0.0356, 0.9467], ["O", 0.8479, 0.34, 0.8926], ["Zr", 0.3364, 0.076, 0.6412], ["O", 0.5359, 0.2783, 0.7872], ["O", 0.9899, 0.2169, 0.9476], ["Zr", 0.7795, 0.1125, 0.7359], ["O", 0.0311, 0.5674, 0.8881], ["O", 0.4519, 0.4938, 0.6178], ["O", 0.3099, 0.854, 0.6719], ["O", 0.6955, 0.8943, 0.8802], ["O", 0.4451, 0.6917, 0.847], ["O", 0.2549, 0.2106, 0.5966], ["O", 0.384, 0.1929, 0.8638], ["O", 0.2394, 0.9621, 0.5953], ["O", 0.5983, 0.6487, 0.4839], ["O", 0.4184, 0.052, 0.7086], ["O", 0.7844, 0.7773, 0.5149], ["O", 0.3919, 0.8722, 0.9847], ["O", 0.9675, 0.6006, 0.7667], ["O", 0.8245, 0.2905, 0.7602], ["O", 0.3249, 0.666, 0.7271], ["O", 0.1232, 0.6296, 0.9816], ["O", 0.969, 0.2298, 0.5816], ["O", 0.2919, 0.2213, 0.7675], ["O", 0.0724, 0.7754, 0.7082], ["O", 0.2162, 0.9306, 0.7794], ["O", 0.1176, 0.6091, 0.483], ["O", 0.769, 0.4661, 0.8116], ["Zr", 0.8613, 0.1244, 0.6249], ["Zr", 0.12, 0.8761, 0.6437], ["O", 0.9981, 0.4096, 0.5139], ["O", 0.2348, 0.5266, 0.6639], ["O", 0.4882, 0.4107, 0.7086], ["Zr", 0.877, 0.8634, 0.5659], ["Zr", 0.3671, 0.8635, 0.5597], ["O", 0.7183, 0.5178, 0.7056], ["Zr", 0.7155, 0.4799, 0.8807], ["O", 0.1682, 0.0464, 0.6788], ["Zr", 0.09, 0.5802, 0.6127], ["O", 0.207, 0.8371, 0.8776], ["O", 0.9131, 0.9747, 0.7559], ["O", 0.926, 0.0624, 0.8583], ["Hf", 0.6323, 0.6933, 0.7329], ["O", 0.1138, 0.1339, 0.4841], ["Hf", 0.6566, 0.3991, 0.7581], ["O", 0.6606, 0.0618, 0.7828], ["O", 0.7953, 0.7471, 0.6988], ["O", 0.4692, 0.9627, 0.8481], ["Hf", 0.3136, 0.3714, 0.6294], ["O", 0.2277, 0.7185, 0.6123], ["O", 0.4539, 0.278, 0.9572], ["Hf", 0.8359, 0.3756, 0.558], ["Hf", 0.9416, 0.4178, 0.7833], ["Zr", 0.5542, 0.1327, 0.8349], ["O", 0.7348, 0.767, 0.7836], ["Zr", 0.7501, 0.774, 0.9275], ["O", 0.4628, 0.4899, 0.5184], ["Zr", 0.3492, 0.886, 0.7386], ["O", 0.4809, 0.9742, 0.6132], ["O", 0.6498, 0.2497, 0.7073], ["O", 0.2712, 0.7717, 0.5138], ["O", 0.7461, 0.2817, 0.6135], ["O", 0.1954, 0.6277, 0.7985], ["Hf", 0.6389, 0.9011, 0.6352], ["Zr", 0.0475, 0.0008, 0.8102], ["Zr", 0.3039, 0.9947, 0.8825], ["O", 0.474, 0.7297, 0.5878], ["O", 0.7866, 0.2545, 0.5116], ["Zr", 0.6066, 0.3665, 0.6521], ["O", 0.5465, 0.7565, 0.6755], ["O", 0.7015, 0.6665, 0.8719], ["O", 0.8977, 0.3977, 0.9854], ["O", 0.717, 0.4928, 0.534], ["O", 0.968, 0.9596, 0.5167], ["Zr", 0.8199, 0.6147, 0.6465], ["O", 0.9293, 0.7649, 0.9519], ["O", 0.7969, 0.9903, 0.9547], ["O", 0.7505, 0.5514, 0.9478], ["O", 0.6143, 0.1181, 0.4782], ["O", 0.7517, 0.9919, 0.5884], ["O", 0.9181, 0.5181, 0.5952], ["O", 0.3278, 0.428, 0.8328], ["O", 0.2688, 0.2687, 0.6842], ["Zr", 0.2145, 0.263, 0.8274], ["O", 0.5045, 0.8117, 0.7667], ["Zr", 0.1095, 0.2036, 0.715], ["O", 0.1727, 0.0894, 0.8519], ["Zr", 0.4367, 0.2368, 0.7262], ["O", 0.9931, 0.8142, 0.8183], ["O", 0.6319, 0.134, 0.9864], ["Zr", 0.5962, 0.8031, 0.8347], ["O", 0.1778, 0.4303, 0.5846], ["O", 0.5486, 0.4284, 0.8823], ["O", 0.9374, 0.175, 0.6865], ["O", 0.4641, 0.2443, 0.6406], ["O", 0.9993, 0.5693, 0.6726], ["Hf", 0.0258, 0.3904, 0.9036], ["Zr", 0.1076, 0.7035, 0.8518], ["O", 0.0631, 0.1688, 0.7787], ["Zr", 0.1321, 0.5939, 0.7256], ["O", 0.6771, 0.5194, 0.6199], ["Zr", 0.3813, 0.3701, 0.9061], ["O", 0.7434, 0.7585, 0.6086], ["O", 0.3057, 0.4976, 0.9482], ["O", 0.264, 0.298, 0.5032], ["O", 0.558, 0.561, 0.7739], ["O", 0.1942, 0.3195, 0.8984], ["O", 0.4572, 0.9555, 0.5121], ["O", 0.0844, 0.3996, 0.7372], ["O", 0.7289, 0.0201, 0.6764], ["O", 0.6724, 0.1712, 0.8808], ["Zr", 0.5744, 0.5754, 0.5623], ["O", 0.9952, 0.7493, 0.6052], ["Zr", 0.909, 0.7857, 0.7531], ["Zr", 0.8363, 0.1349, 0.9069], ["O", 0.5932, 0.7515, 0.9611], ["O", 0.0432, 0.3601, 0.8348], ["O", 0.9779, 0.9783, 0.6179]]}, "definitions": "The barrier for holes is the channel's valence edge less the insulator's, and that for electrons is the insulator's conduction edge less the channel's. By our own rule, the glass's valence edge passes over one filled level for every 20 anions, which in oxides usually puts it 0.2 to 0.7 eV under the highest, and with nitrogen can put it further. Its conduction edge passes over up to as many empty levels that are spread over fewer than ten atoms.", "run_times": ["r²SCAN and HSE06 on the channel's crystal in our DFT code (8 atoms): 26 s on 16 vCPUs (Intel Xeon).", "melt, quench and vibrations of the glass with PET-MAD, 6 runs (105 atoms): 776 to 2,480 s each on 4 vCPUs (AMD EPYC, Intel Xeon).", "r²SCAN relaxation of the glass in our DFT code, 6 runs (105 atoms): 126 to 591 s each on 16 vCPUs (AMD EPYC, Intel Xeon).", "levels of the glass in our DFT code, once with HSE06 and twice with dielectric-dependent PBE0, 6 runs (105 atoms): 230 to 538 s each on 16 vCPUs (AMD EPYC, Intel Xeon).", "melt and quench of the insulator on the channel with PET-MAD, 10 runs (209 atoms): 1,009 to 3,048 s each on 16 vCPUs (AMD EPYC).", "r²SCAN relaxation of the stack in our DFT code, 10 runs (209 atoms): 122 to 432 s each on 16 vCPUs (AMD EPYC, Intel Xeon)."]}